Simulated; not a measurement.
{"formula": "Nb6CoAs2", "space_group": "P-62m", "property": "optical response and colour of a metal", "method": {"name": "r²SCAN", "program": "dft", "known_error": "In our tests on 21 metals, its reflectance near 633 nm missed the measured one by 4 percentage points in the median, but by 19 to 28 in copper, TiN and AuAl₂, and in an earlier test by 38 in VN."}, "notes": ["The spectrum is that of independent particles, without local fields or spin–orbit coupling. The free electrons' damping isn't calculated, but taken as 0.1 eV. The transitions between bands are smeared by 0.1 eV, and their lifetimes, which would smooth peaks and dips, are left out.", "A reflectance is a flat surface's at normal incidence, and the colour is that of its mirror reflection in daylight. They and ε are means over polarisations. The film is free-standing and has that mean ε, and the sunlight is AM1.5G. The sphere is far smaller than the wavelength, and a value for a range is a mean over photon energy.", "The lowest plasmon is taken as the first energy at which ε₁ rises through zero with an ε₂ under 2, or under 5 if that zero is sharp. The strongest peak of energy loss can lie far higher. Over 8 eV ε₁ often grazes zero, so the plasmon can be many eV wide, and another zero could have counted. Its energy hasn't been tested against measurement.", "The remaining notes are on the crystal's structure and ground state.", "r²SCAN puts the magnetic metals Cr, Fe and Co too low in energy beside many of their compounds, so one that has been made can seem unstable, most of all where that element is among its competing phases."], "structure": {"cell": {"a": 7.039, "c": 3.468}, "sites": [["Nb", "3f", 0.4111, 0, 0], ["Nb", "3g", 0.7529, 0, 0.5], ["Co", "1a", 0, 0, 0], ["As", "2d", "1/3", "2/3", 0.5]], "relaxed_in": "r²SCAN", "starting_structure": "a calculated one from the Alexandria database"}, "values": {"unscreened_plasma_energy_of_free_electrons_eV": 3.14, "least_unscreened_plasma_energy_over_polarisations_eV": 3.0, "polarisation_of_plasmon_and_onset": "along c", "lowest_plasmon_eV": 20.57, "interband_onset_eV": null, "reflectance_percent": {"450 nm": 52, "550 nm": 55, "633 nm": 57, "650 nm": 57}, "permittivity_at_633_nm": {"ε1": 1.3, "ε2": 26}, "interband_ε2": {"0.5 eV": 94, "0.75 eV": 68, "1 eV": 46, "1.25 eV": 33, "1.5 eV": 33, "2 eV": 25, "3 eV": 18, "5 eV": 13}, "colour_CIELAB": {"L*": 79, "a*": 1, "b*": 3, "C*": 3}, "sunlight_absorbed_by_an_opaque_piece_percent": 40, "daylight_through_a_10_nm_film_percent": 19, "width_of_hyperbolic_range_eV": 0.0, "absorption_of_a_small_sphere_in_water_um2_per_um3": {"400 to 700 nm": 12, "700 to 1350 nm": 4.2}, "mean_interband_ε2_from_800_to_2500_nm": 51}, "ground_state": {"method": "r²SCAN", "program": "dft", "energy_above_hull_meV_per_atom": 48, "magnetic_order": "none"}, "notes_on_the_results": {"notes": ["The free electrons' plasma energy is 3.14 eV (3.0 across c and 3.4 along c). The plasmon is given for light polarised along c, where the crystal conducts best. That polarisation's ε₁ first rises through zero at 1.29 eV, but with an ε₂ of 38 that is too damped to count as a plasmon. The lowest zero that is sharp, or has little loss, is the plasmon at 20.57 eV.", "For light polarised along c, the ε₂ of the transitions between bands is already over 1 at 0.3 eV, the lowest energy that is looked at, so no onset is given. A clear window, in which it stays under 1 just above the plasmon, is looked for only where the plasmon lies under 5 eV.", "The absorption of a small sphere of it in water has no strong, clear peak between 0.5 and 5 eV, but rises to 43 μm² per μm³ by 5 eV. The sphere's plasmon needs ε₁ near −3.5 and a small ε₂.", "From 1.43 eV to 1.85 eV, ε₁ is negative for one polarisation and positive for another, and that is the widest of several such stretches. But to count as hyperbolic it has to be larger in size than ε₂ in both, and no such range is 0.05 eV wide. Within that stretch it comes nearest at 1.78 eV, where ε is 3.0 + 27i across c and −2.7 + 24i along c."]}, "run_times": {"this_property": ["r²SCAN single point with independent-particle optics (9 atoms, 468 k-points, 146 bands, k·p interpolation between the k-points): 90 s on 4 vCPUs (AMD EPYC)."]}}